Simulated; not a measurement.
{"formula": "CsDyZnS3", "space_group": "Cmcm", "property": "band gap", "method": {"name": "HSE06, without phonons or spin–orbit coupling", "program": "our DFT code", "known_error": "In our tests on six semiconductors with 4f electrons in the core, HSE06's gap was narrower than the measured one, mostly an edge of absorption, by 0.35 eV on average and by up to 0.6."}, "notes": ["Real 4f levels can lie within the gap, and absorb light below it.", "Coordinates of k are in the reciprocal axes of the conventional cell.", "The remaining notes are on the crystal's structure and ground state.", "Dy is calculated as trivalent, with its 4f electrons held in the core, so their moment and levels are left out. Its PAW file is pslibrary's, regenerated with an added f projector that was set by agreement with VASP."], "structure": {"cell": {"a": 3.981, "b": 15.272, "c": 10.502}, "sites": [["Cs", "4c", 0, 0.2611, 0.25], ["Dy", "4a", 0, 0, 0], ["Zn", "4c", 0, 0.5413, 0.25], ["S", "4c", 0, 0.9498, 0.25], ["S", "8f", 0, 0.384, 0.56]], "relaxed_in": "r²SCAN+rVV10", "starting_structure": "a calculated one, made by putting other elements into a structure from the Materials Project or the Crystallography Open Database and relaxing it with the learned potential PET-OMat"}, "values": {"band_gap_eV": 3.59, "gap_type": "indirect", "valence_top_at": "Γ", "conduction_bottom_at": "zone-boundary point k = (0, 1, 0)", "least_direct_gap_eV": 3.67, "least_direct_gap_at": "zone-boundary point k = (0, 1, 0)"}, "measured": ["Measured: band gap 3.84 eV."], "ground_state": {"method": "r²SCAN+rVV10", "program": "our DFT code", "energy_above_hull_meV_per_atom": 0, "band_gap_eV": 2.98, "magnetic_order_without_4f_moments": "none"}, "run_times": {"this_property": ["Our DFT code, HSE06 single point with band energies (12 atoms, 48 k-points, bands at 2 k-points): 2.8 min on 16 vCPUs (Intel Xeon)."]}}